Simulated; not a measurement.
{"formula": "Ba3V2O7", "space_group": "I4/mmm", "property": "surface energy and band edges", "of": {"face": "(1 0 7)", "termination": "half a plane of O, with O at 0.37 Å and Ba at 0.58 Å beneath it as cut"}, "method": {"name": "r²SCAN+U (U = 1 eV on V) on a slab", "program": "dft"}, "notes": ["Those differ slightly, which adds to the error of any difference between the runs, and can by itself fail a check.", "The cut leaves half of one plane on each side, and a face that ends in a whole plane can have very different values.", "The cut breaks 22.7 Ba–O (2.69 to 2.85 Å) and 7.1 V–O (1.83 to 2.02 Å) bonds per nm², for the two new faces together.", "In the slab, the orbitals that have a U started from the crystal's own filling. The free atoms were slightly shaken. The outer ions' other fillings weren't searched, and one may lie lower.", "The slab is bare and stoichiometric. A learned potential (PET-OMat) chose its cut and starting positions, from which r²SCAN+U relaxed it, with its middle held.", "The remaining notes are on the crystal's structure and ground state.", "r²SCAN+U can choose the wrong magnetic order, or give one to a crystal that really has none.", "A U can give moments to a compound with one d electron that really has none, as it does the metal SrVO₃, and VO₂, whose ions really pair."], "caution": "Some of these results are doubtful; see the notes after them.", "structure": {"cell": {"a": 4.03, "c": 20.74}, "sites": [["Ba", "2a", 0, 0, 0], ["Ba", "4e", 0, 0, 0.1796], ["V", "4e", 0, 0, 0.4054], ["O", "2b", 0, 0, 0.5], ["O", "4e", 0, 0, 0.3169], ["O", "8g", 0, 0.5, 0.0938]], "relaxed_in": "r²SCAN+U (U = 1 eV on V)", "starting_structure": "a calculated one from the Open Quantum Materials Database", "slab": {"atoms": 120, "thickness_A": 11.9, "surface_cell": {"a": 8.06, "b": 17.62, "gamma": 83.4}}}, "values": {"surface_energy_J_per_m2": null, "ionisation_energy_eV": null, "electron_affinity_eV": null}, "ground_state": {"method": "r²SCAN+U", "program": "dft", "energy_above_hull_meV_per_atom": 52, "magnetic_order": "antiferromagnetic"}, "notes_on_the_results": {"notes": ["The slab, or the cell that it's set against, may not have kept the crystal's state of spins and orbitals. So its figures are unreliable, and none is given as a value.", "The remaining notes are on the crystal's structure and ground state.", "The lowest calculated mixture of competing phases rests on the fitted energy of V, with which that metal's compounds are usually off by 0.1 eV for each of its atoms, and seldom by over 0.3. Alloys and other metal-rich compounds of V are left out in r²SCAN+U, and one of them might lower the mixture."], "on_the_method": {"known_error": "None applies, since it gives no value."}}, "run_times": {"this_property": ["The learned potential PET-OMat, first guess at the structure, which DFT may not use (24 atoms): 13 s on 4 vCPUs (Intel Xeon).", "The learned potential PET-OMat, screening and relaxations of candidate slabs, 5 runs: from 8 s (at most 96 atoms) to 6.3 min (at most 200 atoms, 4 faces) on 16 vCPUs, summing to 17 min.", "r²SCAN+U relaxation in a fixed cell, 10 runs (spin-polarised): from 53 s (24 atoms, 16 k-points, cell with vacuum, 6 steps) to 38 min (120 atoms, 6 k-points, cell with vacuum, 22 steps) on 16 vCPUs (AMD EPYC), summing to 1.8 h.", "r²SCAN+U relaxation in a fixed cell (144 atoms, 8 k-points, spin-polarised, cell with vacuum, 12 steps): 25 min on 32 vCPUs (AMD EPYC).", "r²SCAN+U single point, 14 runs (spin-polarised): from 12 s (24 atoms, 100 k-points) to 12 min (120 atoms, 8 k-points, cell with vacuum) on 16 vCPUs (AMD EPYC), summing to 44 min.", "r²SCAN+U single point with band energies, 4 runs (spin-polarised): from 12 s (24 atoms, 75 k-points, bands at 1 k-point) to 18 min (144 atoms, 10 k-points, bands at 14 k-points, cell with vacuum) on 16 vCPUs (AMD EPYC), summing to 27 min.", "r²SCAN+U single point with band energies (24 atoms, 20 k-points, bands at 1 k-point, spin-polarised): 19 s on 4 vCPUs (AMD EPYC).", "HSE06 single point with band energies (24 atoms, 20 k-points, bands at 1 k-point, spin-polarised): 29 s on 16 vCPUs (AMD EPYC).", "HSE06 single point, with its SCF unconverged, 2 runs (24 atoms, 9 k-points, spin-polarised, cell with vacuum): 1.7 to 2.5 min each on 16 vCPUs (AMD EPYC).", "HSE06 single point (48 atoms, 6 k-points, spin-polarised, cell with vacuum): 2.3 h on 16 vCPUs (AMD EPYC).", "r²SCAN+U relaxation in a fixed cell (96 atoms, 8 k-points, spin-polarised, cell with vacuum, 21 steps): 2.9 h on 32 vCPUs (AMD EPYC).", "Together these used 196 vCPU-hours.", "These runs were for 5 cuts of its faces together."]}}